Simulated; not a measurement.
{"formula": "CsCdGaF6", "space_group": "Imma", "property": "effective masses", "method": {"name": "r²SCAN without spin–orbit coupling or phonons, as the bare bands' conductivity masses, averaged over each edge's carriers at 300 K", "program": "The DFT code and BoltzTraP2 26.3.1", "known_error": "In our tests against HSE06 with spin–orbit coupling, r²SCAN's mean masses were 8% off for the electrons of 12 semiconductors and 13% off for the holes of nine, which were mostly too light."}, "notes": ["A carrier's mass is the harmonic mean over directions.", "The distance to the next band is the least at one k-point, among the states within 0.1 eV of the edge.", "The remaining notes are on the crystal's structure and ground state.", "The gap of a halide in r²SCAN is typically 25 to 35% too narrow, by our tests."], "values": {"electron_mass_mₑ": 0.53, "electron_masses_by_direction_mₑ": {"along b": 0.51, "along a": 0.54, "along c": 0.55}, "electron_density_of_states_mass_mₑ": 0.53, "effective_density_of_conduction_states_at_300_K_per_cm3": 9.5e+18, "conduction_bottom_at": "Γ", "distance_to_the_next_conduction_band_eV": 3.11, "hole_mass_mₑ": 2.8, "hole_masses_by_direction_mₑ": {"along b": 1.2, "along a": 8.8, "along c": 9.0}, "hole_density_of_states_mass_mₑ": 3.6, "effective_density_of_valence_states_at_300_K_per_cm3": 1.7e+20, "valence_top_at": "Γ", "distance_to_the_next_valence_band_eV": 0.44}, "structure": {"cell": {"a": 7.57, "b": 7.656, "c": 10.406}, "sites": [["Cs", "4e", 0, 0.25, 0.606], ["Cd", "4a", 0, 0, 0], ["Ga", "4c", 0.25, 0.25, 0.25], ["F", "4e", 0, 0.25, 0.2719], ["F", "4e", 0, 0.25, 0.9005], ["F", "16j", 0.2336, 0.0769, 0.1231]], "relaxed_in": "r²SCAN", "starting_structure": "a calculated one from the Alexandria database"}, "ground_state": {"method": "r²SCAN", "program": "dft", "energy_above_hull_meV_per_atom": 0, "magnetic_order": "none"}, "run_times": {"this_property": ["r²SCAN single point with band energies, 5 runs (18 atoms, 3×3×3 k-mesh): from 10 s (bands at 38 k-points) to 19 s (bands at 320 k-points) on 16 vCPUs (AMD EPYC), summing to 77 s.", "BoltzTraP2, band interpolation and Boltzmann transport (18 atoms, 3 bands, 484 irreducible k-points): 4 s on 4 vCPUs (Intel Xeon).", "Together these used 21 vCPU-minutes."]}}